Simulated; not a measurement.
{"formula": "Y7ScO12", "space_group": "C2/c", "property": "core-level binding energy in X-ray photoemission", "of": {"line": "Sc 2p3/2"}, "method": {"name": "HSE06 without the valence electrons' spin–orbit coupling, with a core electron taken out of one atom in a supercell of 40 atoms, and the valence electrons relaxed (ΔSCF)", "program": "dft", "known_error": "In our tests without moments, this calculation in HSE06 missed 25 measured lines of B to Ti by 0.45 eV on average, mostly on the low side."}, "notes": ["The hole leaves the supercell charged. The DFT code adds 0.65 eV for its periodic images, with the electrons' permittivity of 3.8 that it gives in r²SCAN.", "Counted from the valence band's top, an energy tells as much of that top as of the atom's charge, and a spectrum that is counted from the Fermi level would lie higher.", "The energies are the calculation's own, with no measured line to set their scale. In the supercell, the DFT code's search for a lower state of the electrons was off. Satellites, vibrations and surfaces are left out.", "The remaining notes are on the crystal's structure and ground state.", "The gap in r²SCAN is typically 20 to 30% too narrow, by our tests."], "structure": {"cell": {"a": 14.833, "b": 10.518, "c": 10.51, "beta": 134.84}, "sites": [["Y", "4a", 0, 0, 0], ["Y", "4e", 0, 0.2203, 0.25], ["Y", "4e", 0, 0.7117, 0.25], ["Y", "8f", 0.216, 0.2514, 0.7176], ["Y", "8f", 0.2461, 0.4981, 0.5302], ["Sc", "4b", 0, 0.5, 0], ["O", "8f", 0.0903, 0.3738, 0.4571], ["O", "8f", 0.1003, 0.1314, 0.7436], ["O", "8f", 0.1262, 0.364, 0.0338], ["O", "8f", 0.1314, 0.1403, 0.2296], ["O", "8f", 0.1356, 0.41, 0.7628], ["O", "8f", 0.1408, 0.1008, 0.5104]], "relaxed_in": "r²SCAN", "starting_structure": "an ordered model of a disordered alloy, made by putting other elements into a structure from the Materials Project or the Crystallography Open Database and relaxing it with the learned potential PET-OMat"}, "values": {"binding_energy_from_the_valence_band_top_eV": 398.0, "counted_from": "the valence band's top"}, "ground_state": {"method": "r²SCAN", "program": "dft", "energy_above_hull_meV_per_atom": 14, "magnetic_order": "none"}, "notes_on_the_results": {"notes": ["The same calculation in plain r²SCAN gives 400.97 eV. Part of that difference is the core's own, and alike in all of the element's crystals."]}, "run_times": {"this_property": ["HSE06 single point (40 atoms, 2×2×2 k-mesh): 29 s on 16 vCPUs (AMD EPYC).", "r²SCAN DFPT permittivity and Born charges with their ground state (40 atoms, 24 k-points, further k-points of its own for the field's response): 37 s on 16 vCPUs (AMD EPYC).", "pydefect, image-charge correction: 2 s on 4 vCPUs (AMD EPYC).", "HSE06 ΔSCF core-level binding energy from a ground state and a spin-polarised core-hole run (40 atoms, 2×2×2 k-mesh): 16 min on 16 vCPUs (AMD EPYC).", "r²SCAN single point (40 atoms, 2×2×2 k-mesh): 17 s on 4 vCPUs (AMD EPYC).", "r²SCAN ΔSCF core-level binding energy from a ground state and a spin-polarised core-hole run (40 atoms, 2×2×2 k-mesh): 33 s on 16 vCPUs (AMD EPYC).", "Together these used 4.6 vCPU-hours."]}}